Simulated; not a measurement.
{"formula": "ZrSbSe", "space_group": "Immm", "property": "optical response and colour of a metal", "method": {"name": "r²SCAN", "program": "dft", "known_error": "In our tests on 21 metals, its reflectance near 633 nm missed the measured one by 4 percentage points in the median, but by 19 to 28 in copper, TiN and AuAl₂, and in an earlier test by 38 in VN."}, "notes": ["The spectrum is that of independent particles, without local fields or spin–orbit coupling. The free electrons' damping isn't calculated, but taken as 0.1 eV. The transitions between bands are smeared by 0.1 eV, and their lifetimes, which would smooth peaks and dips, are left out.", "A reflectance is a flat surface's at normal incidence, and the colour is that of its mirror reflection in daylight. They and ε are means over polarisations. The film is free-standing and has that mean ε, and the sunlight is AM1.5G. The sphere is far smaller than the wavelength, and a value for a range is a mean over photon energy. The dip is the lowest clear local minimum from 390 to 750 nm, and its place is only rough."], "caution": "Some of these results are doubtful; see the notes after them.", "values": {"unscreened_plasma_energy_of_free_electrons_eV": null, "polarisation_of_plasmon_and_onset": "none, as they are those of the mean ε", "lowest_plasmon_eV": null, "interband_onset_eV": null, "reflectance_percent": {"450 nm": 44, "550 nm": 45, "633 nm": 47, "650 nm": 48}, "permittivity_at_633_nm": {"ε1": 5.8, "ε2": 16}, "dip_in_reflectance": {"wavelength_nm": 470, "reflectance_percent": 43}, "interband_ε2": {"0.5 eV": 33, "0.75 eV": 13, "1 eV": 11, "1.25 eV": 12, "1.5 eV": 20, "2 eV": 15, "3 eV": 17, "5 eV": 12}, "colour_CIELAB": {"L*": 73, "a*": 2, "b*": 1, "C*": 2}, "sunlight_absorbed_by_an_opaque_piece_percent": 52, "daylight_through_a_10_nm_film_percent": 29, "width_of_hyperbolic_range_eV": 0.39, "absorption_of_a_small_sphere_in_water_um2_per_um3": {"400 to 700 nm": 11, "700 to 1350 nm": 4.5}, "mean_interband_ε2_from_800_to_2500_nm": 15}, "structure": {"cell": {"a": 3.822, "b": 5.65, "c": 13.109}, "sites": [["Zr", "4i", 0, 0, 0.3596], ["Sb", "4g", 0, 0.2429, 0], ["Se", "4j", 0.5, 0, 0.2108]], "relaxed_in": "r²SCAN", "starting_structure": "a calculated one from the Alexandria database"}, "ground_state": {"method": "r²SCAN", "program": "dft", "energy_above_hull_meV_per_atom": 31, "magnetic_order": "none"}, "notes_on_the_results": {"notes": ["In this method it is a semimetal, whose few free carriers depend on how the Fermi level is smeared. Their plasma energy comes out about 1.5 eV (2.2 along a, 0.8 along b and 0.9 along c), which is too rough to count as a value, and the plasmon gets none either.", "Up to 8 eV, the mean ε₂ of the transitions between bands has local peaks of 25 at 1.7 eV and 19 at 3.1 eV. It is already over 1 at 0.3 eV, the lowest energy that is looked at, so no onset is given.", "At 633 nm, by axis, ε is 12 + 13i along a, −4.1 + 23i along b and 9.7 + 13i along c. Depending on the polarisation, it reflects 41% along a, 59% along b and 42% along c, a contrast of 18 points.", "Between 0.5 and 5 eV, a small sphere of it in water absorbs with its most prominent peak at 1.09 eV, where its cross-section for each volume is 7.0 μm² per μm³ and ε is −2.1 + 6.5i for the polarisation that absorbs most. By 5 eV that cross-section has risen further, to 43. The sphere's plasmon needs ε₁ near −3.5 and a small ε₂.", "From 0.58 eV to 0.97 eV the crystal is hyperbolic: ε₁ is negative for one polarisation and positive for another, and in both larger in size than ε₂. The loss matters least at 0.84 eV, where ε is −19 + 13i along a, 36 + 13i along b and 13 + 11i along c. Its lower end is set by the negative ε₁, and just beyond it ε is −50 + 51i along a. Its upper end is set by the negative ε₁, and just beyond it ε is −7.7 + 8.0i along a."]}, "run_times": {"this_property": ["r²SCAN single point with independent-particle optics (6 atoms, 480 k-points, 240-point k-mesh for the optics, 95 bands, k·p interpolation between the k-points): 63 s on 4 vCPUs (AMD EPYC)."]}}